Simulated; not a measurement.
{"formula": "Y2Zn6Sn3", "space_group": "P-62m", "property": "relaxed structure and formation energy", "method": {"name": "r²SCAN", "program": "dft", "known_error": "On alloys and other crystals with few anions or none in our tests, it missed measured formation enthalpies by 0.05 eV per atom and volumes by 1.5% on average. Its competing phases and elements may have used any of our builds. Put on one zero, their energies agreed within 0.13 meV per atom in nine of ten, but about one magnetic run in fifty ended in another state."}, "notes": ["A learned potential took the relaxation's first steps, and DFT finished it. No distortion of lower symmetry was looked for, except any that an order of spins or orbitals brings, so the crystal may be unstable against one.", "The values with spin–orbit coupling rest on a further run, with no atom moved. All the others leave it out.", "The hull is built from a list of measured and predicted phases of these elements, in the same method. Most of those were relaxed by a learned potential and then loosely by DFT, which in a few left the potential's cell as it was.", "In our tests the cohesive energies of 22 transition metals missed by 0.4 eV per atom on average, and a compound carries its elements' errors in proportion.", "The states at the Fermi level are averaged over about 0.1 eV.", "A label such as Zn1 counts that element's sites, in the structure's order.", "The formation energy is relative to hcp Y (ferromagnetic in r²SCAN, unlike the real metal; the moments lower that metal by about 40 meV per Y atom), hcp Zn and grey Sn.", "Our list of phases has no other structure of this formula, so none was compared.", "r²SCAN puts grey tin, the reference for Sn, about 0.1 eV per atom too far below white tin, the metal (against the real difference in Mehl et al., arXiv:2010.07168). So a metal's formation energy can be about 0.1 eV too high for each Sn atom, as our fit to measured intermetallics also finds, with a wide scatter. That changes its energy above the hull only where elemental Sn is a competing phase."], "values": {"formation_energy_eV_per_atom": -0.298, "energy_above_hull_meV_per_atom": 107, "cohesive_energy_eV_per_atom": 2.74, "band_gap_eV": 0.0, "states_at_fermi_level_per_eV_per_atom": 0.2, "unenhanced_sommerfeld_coefficient_mJ_per_K2_per_mol_of_atoms": 0.48, "density_g_per_cm3": 6.83, "volume_Å3_per_atom": 20.46, "magnetic_order": "none", "formation_energy_with_spin_orbit_eV_per_atom": -0.299, "band_gap_with_spin_orbit_eV": 0.0, "states_at_fermi_level_with_spin_orbit_per_eV_per_atom": 0.2, "dimensions_of_bonding": 3, "is_polar": false, "nearest_neighbours_Å": {"Zn–Zn": 2.49, "Zn–Sn": 2.65, "Y–Sn": 3.2}, "neighbours": {"Y": "6 Sn at 3.20 Å and 9 Zn (3 at 3.39 and 6 at 3.58 Å)", "Zn1": "6 Zn (2 at 2.49 and 4 at 2.81 Å), 2 Sn at 2.67 Å and 2 Y at 3.39 Å", "Zn2": "3 Sn (1 at 2.65 and 2 at 2.75 Å), 4 Zn at 2.81 Å and 4 Y at 3.58 Å", "Sn": "5 Zn (1 at 2.65, 2 at 2.67 and 2 at 2.75 Å) and 4 Y at 3.20 Å"}, "lowest_mixture_of_other_formulas": [{"formula": "Y2Zn17", "space_group": "R-3m", "share_of_atoms": 0.461, "formation_energy_eV_per_atom": -0.283, "structure_is_from": "the Materials Project"}, {"formula": "YZnSn", "space_group": "P6_3/mmc", "share_of_atoms": 0.4, "formation_energy_eV_per_atom": -0.685, "structure_is_from": "the Materials Project"}, {"formula": "Sn", "share_of_atoms": 0.139}], "energy_above_that_mixture_meV_per_atom": 107}, "structure": {"cell": {"a": 7.893, "c": 4.171}, "sites": [["Y", "2c", "1/3", "2/3", 0], ["Zn", "3f", 0.1823, 0, 0], ["Zn", "3g", 0.7296, 0, 0.5], ["Sn", "3g", 0.3933, 0, 0.5]], "relaxed_in": "r²SCAN", "before_relaxation": {"source": "a calculated one from the Alexandria database", "space_group": "P-62m", "cell": {"a": 7.956, "c": 4.209}, "sites": [["Y", "2c", "1/3", "2/3", 0], ["Zn", "3f", 0.1844, 0, 0], ["Zn", "3g", 0.7365, 0, 0.5], ["Sn", "3g", 0.3989, 0, 0.5]]}}, "notes_on_the_results": {"notes": ["No lower state came from starting with parallel spins.", "Its electrons could fill whole bands, but these overlap the next by at least 1.32 eV."]}, "run_times": {"relaxation_and_ground_state": ["The learned potential PET-MAD, first guess at the structure, which DFT may not use (11 atoms): 13 s on 4 vCPUs (AMD EPYC).", "r²SCAN single point, 5 runs (11 atoms): from 25 s (225 k-points, light settings) to 43 s (588 k-points) on 4 vCPUs (Intel Xeon), summing to 2.9 min.", "r²SCAN relaxation (11 atoms, 225 k-points, 5 steps): 13 s on 16 vCPUs (Intel Xeon).", "r²SCAN single point with band energies (11 atoms, 250 k-points, bands at 120 k-points): 15 s on 16 vCPUs (Intel Xeon).", "r²SCAN single point with density of states (11 atoms, 112 k-points, 896-point k-mesh for the density of states): 27 s on 4 vCPUs (Intel Xeon).", "r²SCAN+SOC single point with density of states (11 atoms, 112 k-points, 896-point k-mesh for the density of states): 35 s on 16 vCPUs (Intel Xeon).", "Together these used 31 vCPU-minutes."]}}